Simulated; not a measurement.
{"material": "amorphous Si₃₆Ge₂₈Se₃₆", "nominal_atomic_percent": {"Ge": 28.0, "Se": 36.0, "Si": 36.0}, "how_its_cells_were_made": "A learned potential (a NEP) cooled 6 melts of about 100 atoms (starting temperature 1200 K) at 0.7 K/ps, under 0.3 GPa, and another, PET-MAD, annealed them. VASP, in r²SCAN+rVV10 without spin, then relaxed each glass's atoms and volume at 0 K. The melts were cooled under a load, which was chosen to bring six trial glasses near their measured densities. So fast a quench leaves more disorder than a real glass has, and the composition may really crystallise or unmix.", "cell": "Number 3 of 6. One cell's values scatter about the glass's.", "atoms_in_the_cell": {"Ge": 28, "Se": 36, "Si": 36}, "structure": {"method": "A learned potential's quench, last relaxed in r²SCAN+rVV10 by our DFT code.", "cubic_cell_side_angstrom": 13.604, "positions_angstrom": {"Ge": [[7.16, 13.5, 9.78], [6.84, 10.98, 6.19], [6.43, 1.15, 1.84], [7.47, 8.68, 7.03], [8.85, 1.24, 1.48], [6.27, 10.87, 13.54], [4.28, 3.94, 8.94], [11.6, 6.47, 1.83], [5.85, 0.69, 4.16], [9.37, 3.61, 1.03], [6.38, 11.22, 9.59], [12.41, 7.87, 3.74], [7.13, 7.67, 11.52], [5.64, 13.32, 13.5], [1.53, 0.8, 10.52], [2.9, 11.62, 10.98], [4.28, 12.36, 4.49], [2.39, 2.4, 8.65], [6.08, 0.93, 7.9], [5.68, 5.3, 3.28], [3.78, 1.19, 7.12], [5.14, 8.07, 10.25], [6.59, 3.39, 11.75], [3.79, 6.64, 11.65], [7.35, 13.48, 6.12], [5.17, 7.69, 7.72], [5.08, 10.31, 11.38], [13.15, 11.63, 4.85]], "Se": [[12.88, 4.77, 0.34], [12.64, 0.51, 13.49], [10.98, 7.77, 13.47], [12.51, 3.9, 7.71], [9.17, 9.43, 2.19], [13.1, 5.66, 4.43], [10.16, 11.19, 8.74], [0.63, 2.29, 5.11], [9.68, 11.88, 12.89], [10.61, 4.96, 11.11], [12.57, 10.8, 1.52], [13.33, 8.56, 7.21], [3.8, 1.02, 11.75], [4.54, 6.69, 0.34], [1.18, 8.3, 0.21], [1.15, 11.95, 7.32], [2.37, 11.31, 3.53], [6.25, 10.91, 3.84], [2.35, 4.59, 2.62], [10.71, 10.91, 5.12], [2.62, 1.17, 2.04], [9.55, 0.66, 6.74], [10.29, 6.45, 7.0], [4.32, 10.12, 1.18], [12.92, 10.39, 11.27], [9.12, 8.61, 10.79], [2.01, 5.72, 6.51], [2.05, 11.96, 13.25], [3.9, 7.72, 3.89], [0.8, 3.0, 11.69], [11.28, 1.01, 9.79], [13.6, 6.51, 10.59], [10.24, 13.37, 2.74], [7.99, 3.87, 9.87], [7.43, 4.18, 6.44], [10.42, 3.46, 4.48]], "Si": [[5.37, 4.42, 5.47], [9.44, 13.41, 8.9], [0.37, 10.44, 13.3], [7.48, 7.86, 2.17], [9.85, 5.03, 2.88], [1.09, 3.61, 6.99], [1.63, 7.77, 11.62], [11.06, 1.38, 12.07], [11.24, 12.56, 0.84], [2.48, 2.62, 3.82], [3.34, 12.55, 6.74], [2.62, 9.42, 4.88], [5.75, 3.47, 1.66], [7.94, 6.15, 3.67], [10.24, 8.89, 4.22], [4.4, 2.35, 5.14], [4.94, 11.17, 7.63], [9.07, 0.5, 12.83], [6.96, 0.96, 11.92], [3.45, 3.19, 1.14], [6.85, 6.73, 0.14], [4.2, 5.51, 7.17], [11.54, 4.9, 5.88], [5.44, 8.96, 2.74], [2.91, 3.06, 12.45], [3.56, 9.37, 7.12], [11.01, 3.59, 12.89], [12.1, 6.24, 12.24], [7.3, 4.4, 0.15], [6.5, 3.21, 8.29], [1.45, 9.72, 8.13], [4.36, 4.37, 11.22], [0.27, 9.29, 5.06], [8.31, 9.87, 9.01], [8.86, 7.43, 5.45], [1.41, 9.8, 10.46]]}}, "density": {"method": "The volume that VASP's r²SCAN+rVV10 gave after the learned potential's quench.", "known_error": "It was about 4% under the measured density in 32 chalcogenide glasses and films.", "g_per_cm3": 3.88}, "thermal_conductivity": {"method": "Calculated by the harmonic theory of Allen and Feldman, in r²SCAN+rVV10 without spin, by our plane-wave PAW DFT code. That relaxed the cell's atoms again at its volume, to 0.003 eV/Å, and found its force constants by perturbation theory, at 300 eV and Γ. They were interpolated to 4×4×4 wavevectors, with the long-ranged forces of the Born charges. A mode's diffusivity sums its couplings to the others by the heat flux, and we gave that sum's delta function a Gaussian's standard deviation of 0.58 meV, which is four spacings of the lower half of the modes. The modes have Bose–Einstein statistics, and the structure is frozen at every temperature. Anharmonicity, the long free paths of sound waves, any electrons' heat and a film's interfaces are left out.", "known_error": "It usually reads low, and it failed its check on changes. For about 35 chalcogenide glasses and films at room temperature, it gave a median of about 0.75 of the measured value, and 0.6 to 1.15 for eight in ten. Most bulk selenides read about 0.7, as did Ge₂Sb₂Te₅, the best-measured film, while one laboratory's films and two Te-rich glasses mostly read high. It followed the changes among bulk Ge–Ga–Se glasses, but among like tellurides it did worse than assuming none. Other temperatures are unchecked, and many such glasses soften or crystallise below 600 K.", "at_300_k_w_per_m_k": 0.227, "along_x_y_and_z_at_300_k_w_per_m_k": [0.213, 0.215, 0.254], "by_temperature_w_per_m_k": {"100 K": 0.186, "150 K": 0.207, "200 K": 0.218, "250 K": 0.224, "300 K": 0.227, "400 K": 0.231, "500 K": 0.233, "600 K": 0.234}}, "dielectric_response": {"method": "Perturbation theory in r²SCAN+rVV10 by our DFT code, on one shifted k-point, with the ions' part from the harmonic modes at Γ. One soft mode can dominate that part in a cell.", "known_error": "These weren't checked against measurements, and defect levels in a quenched cell's gap can inflate them. In 99 chalcogenide cells the electronic constant was a median 6% above that of a method in VASP, and the static one 9%. In this cell, the program warned that the k-points may be too few for this response.", "electronic_dielectric_constant": 10.8, "static_dielectric_constant": 13.7, "mean_born_charges_e": {"Ge": 0.47, "Se": -1.54, "Si": 1.17}}, "run_times": ["r²SCAN+rVV10 relaxation, perturbation theory with a field and Allen–Feldman sums in our DFT code (100 atoms): 712 s on 16 vCPUs (AMD EPYC)."]}